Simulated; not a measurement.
{"formula": "C12H14O4S", "space_group": "P2_1", "property": "band gap", "method": {"name": "HSE06, without phonons or spin–orbit coupling, but for the values that name the coupling", "program": "dft", "known_error": "In our tests on crystals of molecules or rare-gas atoms, HSE06's gap was 2 to 4.6 eV narrower than our G₀W₀'s and 3.8 narrower than one measured band gap, though 0.3 above one edge of absorption."}, "notes": ["HSE06's band edges were sought on its k-mesh, at points where the ground state's bands lie at or near their edges, and where its own levels pointed to a narrower gap. So a place that symmetry doesn't fix is usually taken from those bands, and is only rough.", "Coordinates of k are in the reciprocal axes of the conventional cell."], "structure": {"cell": {"a": 9.568, "b": 5.462, "c": 10.995, "beta": 92.12}, "sites": [["C", "2a", 0.1184, 0, 0.3747], ["C", "2a", 0.1393, 0.2074, 0.9596], ["C", "2a", 0.1818, 0.0632, 0.5768], ["C", "2a", 0.192, 0.0896, 0.0634], ["C", "2a", 0.1915, 0.8966, 0.6853], ["C", "2a", 0.2021, 0.4205, 0.9187], ["C", "2a", 0.221, 0.4207, 0.3608], ["C", "2a", 0.2525, 0.1501, 0.3775], ["C", "2a", 0.3051, 0.1928, 0.128], ["C", "2a", 0.3153, 0.089, 0.5045], ["C", "2a", 0.3179, 0.5173, 0.982], ["C", "2a", 0.3696, 0.4047, 0.0879], ["H", "2a", 0.0499, 0.1308, 0.9095], ["H", "2a", 0.0907, 0.8872, 0.7281], ["H", "2a", 0.1446, 0.9226, 0.0948], ["H", "2a", 0.1417, 0.2429, 0.6017], ["H", "2a", 0.167, 0.4915, 0.4391], ["H", "2a", 0.155, 0.4531, 0.2795], ["H", "2a", 0.1604, 0.5085, 0.837], ["H", "2a", 0.2229, 0.7129, 0.6589], ["H", "2a", 0.2687, 0.9669, 0.752], ["H", "2a", 0.3184, 0.5226, 0.3539], ["H", "2a", 0.368, 0.6812, 0.9491], ["H", "2a", 0.3823, 0.236, 0.5414], ["H", "2a", 0.4263, 0.8131, 0.5748], ["H", "2a", 0.4588, 0.4786, 0.1393], ["O", "2a", 0.0503, 0.927, 0.2875], ["O", "2a", 0.0799, 0.958, 0.4886], ["O", "2a", 0.3872, 0.8656, 0.4951], ["O", "2a", 0.4905, 0.6795, 0.7073], ["S", "2a", 0.3771, 0.0417, 0.2611]], "relaxed_in": "r²SCAN+rVV10", "starting_structure": "a measured one from the Crystallography Open Database"}, "values": {"band_gap_eV": 4.76, "gap_type": "indirect", "valence_top_at": "near k = (0.48, 0.36, −0.51)", "conduction_bottom_at": "zone-boundary point k = (0, 0, 0.5)", "least_direct_gap_eV": 4.82, "least_direct_gap_at": "zone-boundary point k = (0, 0, 0.5)", "band_gap_with_spin_orbit_eV": 4.76}, "ground_state": {"method": "r²SCAN+rVV10", "program": "dft", "energy_above_hull_meV_per_atom": 202, "band_gap_eV": 3.83, "magnetic_order": "none"}, "notes_on_the_results": {"notes": ["Spin–orbit coupling doesn't change the gap in r²SCAN on this structure, and so is taken not to change HSE06's.", "The remaining notes are on the crystal's structure and ground state.", "Its volume ends 6% smaller than in the measured structure from which it began. The calculation leaves out thermal and zero-point expansion."]}, "run_times": {"this_property": ["HSE06 single point with band energies (62 atoms, 12 k-points, bands at 7 k-points): 47 s on 16 vCPUs (AMD EPYC).", "r²SCAN single point, 2 runs (62 atoms): 12 s (18 k-points) and 12 s (72 k-points) on 16 vCPUs.", "r²SCAN single point with band energies, 2 runs (62 atoms, 18 k-points): 42 s (bands at 32 k-points) and 69 s (bands at 57 k-points) on 16 vCPUs (Intel Xeon).", "r²SCAN+SOC single point with band energies (62 atoms, 18 k-points, with a search for the band edges over many further k-points): 4.3 min on 16 vCPUs (Intel Xeon).", "Together these used 2.0 vCPU-hours.", "Of these, the runs added for a study of the band edges with spin–orbit coupling (methods run: r²SCAN, r²SCAN+SOC) used 1.8 vCPU-hours.", "A calculation may also rest on runs that weren't added for it."]}}